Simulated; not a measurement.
{"material": "amorphous Hf₃₅La₂₅Y₂₅Ti₁₅ oxide", "nominal_atomic_percent": {"Hf": 12.73, "La": 9.09, "O": 63.64, "Ti": 5.45, "Y": 9.09}, "how_its_cells_were_made": "The learned potential PET-MAD-S 1.6 cooled 6 melts of about 100 atoms (starting temperature 4300 to 4500 K) at 95 to 280 K/ps, with its pressure corrected to DFT's, to 45% of their starting temperature, and then to 300 K in a few ps. VASP, in r²SCAN+rVV10 without spin, then relaxed each glass's atoms and volume at 0 K. Springs kept the hot anions from pairing. So fast a quench leaves more disorder than a real glass has, and the composition may really crystallise or unmix.", "cell": "Number 4 of 6. One cell's values scatter about the glass's.", "atoms_in_the_cell": {"Hf": 13, "La": 9, "O": 65, "Ti": 6, "Y": 9}, "structure": {"method": "A learned potential's quench, last relaxed in r²SCAN+rVV10 by our DFT code.", "cubic_cell_side_angstrom": 11.258, "positions_angstrom": {"Hf": [[4.97, 10.99, 0.78], [10.14, 0.13, 7.7], [5.87, 3.01, 0.35], [4.74, 6.92, 4.75], [0.24, 8.68, 5.57], [6.62, 5.04, 2.78], [2.71, 2.76, 10.41], [3.68, 5.28, 1.47], [4.28, 8.2, 1.8], [1.67, 1.59, 7.56], [6.96, 1.52, 6.51], [5.87, 8.32, 7.91], [1.19, 5.57, 3.47]], "La": [[9.76, 3.52, 2.0], [0.33, 5.83, 10.94], [1.04, 9.04, 2.08], [3.55, 3.68, 5.02], [3.88, 10.87, 4.78], [0.2, 0.69, 4.35], [9.3, 7.11, 3.23], [4.67, 5.82, 9.62], [7.61, 9.59, 5.18]], "O": [[10.95, 10.54, 6.13], [1.52, 2.04, 0.6], [1.68, 8.53, 7.05], [0.59, 4.67, 6.25], [7.77, 8.25, 7.29], [1.14, 3.06, 9.12], [9.44, 7.36, 10.05], [7.35, 2.97, 10.3], [8.36, 4.94, 4.12], [7.35, 3.33, 1.97], [2.75, 0.16, 6.76], [8.06, 3.19, 6.62], [2.44, 4.16, 2.68], [8.19, 10.41, 2.68], [5.62, 5.02, 0.49], [0.06, 3.87, 3.78], [0.36, 7.3, 4.06], [9.97, 9.59, 8.64], [9.3, 1.13, 0.89], [4.62, 3.45, 9.86], [1.5, 9.84, 4.26], [5.9, 9.15, 1.24], [8.22, 0.05, 7.02], [11.13, 10.51, 11.19], [0.62, 0.45, 8.8], [8.53, 9.98, 10.93], [4.13, 1.63, 0.28], [5.6, 4.36, 7.66], [6.41, 7.45, 9.63], [4.01, 7.03, 0.23], [4.27, 8.65, 3.89], [6.58, 1.01, 0.79], [7.68, 6.41, 1.73], [5.59, 10.63, 10.11], [4.78, 3.54, 2.24], [4.99, 2.16, 6.18], [6.83, 7.28, 4.66], [4.73, 0.5, 2.7], [5.58, 4.87, 4.64], [8.42, 5.65, 7.92], [2.46, 1.57, 4.25], [3.86, 8.63, 8.79], [10.98, 10.89, 2.44], [5.46, 9.97, 6.8], [2.3, 6.13, 8.59], [2.94, 5.93, 4.75], [5.21, 6.86, 6.81], [9.38, 1.55, 9.08], [2.62, 4.67, 11.1], [2.88, 3.44, 7.29], [10.95, 5.69, 1.93], [9.65, 8.88, 4.65], [11.09, 1.87, 6.58], [3.28, 1.49, 8.92], [2.3, 6.79, 2.09], [4.97, 6.41, 2.7], [9.29, 1.97, 3.94], [10.45, 7.4, 6.89], [6.02, 1.39, 8.33], [6.64, 0.52, 4.81], [0.86, 8.16, 10.05], [3.24, 9.85, 1.26], [10.26, 3.75, 10.99], [10.93, 5.18, 8.77], [9.99, 8.54, 1.24]], "Ti": [[10.39, 9.11, 10.32], [9.19, 7.31, 8.1], [9.48, 10.57, 1.4], [4.72, 2.86, 7.97], [2.12, 7.98, 8.63], [1.17, 4.71, 7.89]], "Y": [[7.53, 0.65, 10.08], [3.08, 2.03, 2.23], [11.01, 1.45, 10.67], [4.27, 10.91, 8.4], [7.39, 1.19, 2.88], [9.96, 3.55, 5.43], [7.08, 5.36, 6.19], [9.0, 3.79, 9.14], [7.57, 7.99, 0.13]]}}, "density": {"method": "The volume that VASP's r²SCAN+rVV10 gave after the learned potential's quench.", "known_error": "It was 4% from the measured density (root mean square) in 45 oxide glasses and dense films.", "g_per_cm3": 6.63}, "thermal_conductivity": {"method": "Calculated by the harmonic theory of Allen and Feldman, in r²SCAN+rVV10 without spin, by our plane-wave PAW DFT code. That relaxed the cell's atoms again at its volume, to 0.003 eV/Å, and found its force constants by perturbation theory, at 500 eV and Γ. They were interpolated to 4×4×4 wavevectors, with the long-ranged forces of the Born charges. A mode's diffusivity sums its couplings to the others by the heat flux, and we gave that sum's delta function a Gaussian's standard deviation of 0.99 meV, which is four spacings of the lower half of the modes. The modes have Bose–Einstein statistics, and the structure is frozen at every temperature. Anharmonicity, the long free paths of sound waves, any electrons' heat and a film's interfaces are left out.", "known_error": "It usually reads low, and it failed its check on films. For about 55 bulk oxide glasses at room temperature, it gave a median 0.8 of the measured value, and 0.65 to 1.1 for eight in ten. About a quarter of those were measured as diffusivities, which we multiplied by our own heat capacities. For 19 oxide and nitride films the median was 0.8 too, but that range was 0.5 to 1.6, and it predicted the changes between one laboratory's films no better than assuming none. In–Zn and In–Ga–Zn oxides read 0.45 to 0.75, and no oxide of Hf or Zr could be checked. Other temperatures are nearly unchecked, and the cold values can be much lower still, as Si₃N₄'s was at 100 K.", "cautions": ["Some of these results are doubtful; see the notes after them."], "at_300_k_w_per_m_k": 0.821, "along_x_y_and_z_at_300_k_w_per_m_k": [0.776, 0.787, 0.899], "by_temperature_w_per_m_k": {"100 K": 0.441, "150 K": 0.588, "200 K": 0.694, "250 K": 0.769, "300 K": 0.821, "400 K": 0.884, "500 K": 0.919, "600 K": 0.94}, "notes_on_the_results": {"cautions": ["In this cell, some interpolated modes away from Γ are imaginary, and are left out.", "In this cell, halving or doubling the Gaussian changes the value at 100 K by 15%."]}}, "dielectric_response": {"method": "Perturbation theory in r²SCAN+rVV10 by our DFT code, on a shifted 2×2×2 mesh, with the ions' part from the harmonic modes at Γ. One soft mode can dominate that part in a cell.", "known_error": "These weren't themselves checked against measurements. In 356 oxide cells both constants were a median 2% above those of a method in VASP, whose static constant erred by about 25% against measured oxides. That one was 1.6 to 1.8 times too high for five of nine films with much La or Zr, and only 0.4 to 0.6 of the four highest measured constants, those of Nb₂O₅, SrTa₂O₆, LaLuO₃ and a bismuth borate.", "electronic_dielectric_constant": 4.24, "static_dielectric_constant": 21.9, "mean_born_charges_e": {"Hf": 4.88, "La": 4.2, "O": -2.5, "Ti": 4.38, "Y": 3.9}}, "notes_on_the_results": {"remarks": ["1 of the 6 melts showed Bragg peaks at first, and ended amorphous only when cooled again, faster."]}, "run_times": ["r²SCAN+rVV10 relaxation, perturbation theory with a field and Allen–Feldman sums in our DFT code (102 atoms): 841 s on 16 vCPUs (AMD EPYC)."]}